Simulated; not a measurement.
{"property": "binding energies and charge levels of a defect pair", "host": "α-Al₂O₃", "formula": "Al2O3", "space_group": "R-3c", "defect": "Ca on a site of Al next to Mg on a site of Al", "symbol": "Ca_Al–Mg_Al", "method": "The defects' values and the gaps are calculated by DFT, and not measured. The main ones are the hybrid HSE06's, with PBE0's and r²SCAN's beside them where those were obtained. The program is the DFT code, a plane-wave PAW code, at 420 eV, with one mean-value k-point in each supercell. In every functional the cell is held at r²SCAN's lattice, and the host's sites and the distances between them are r²SCAN's. At each charge r²SCAN relaxed many starts in the small cell (sites, bonds made or broken, spins and random moves), and the best of those in the main cell. HSE06 then relaxed the best few at the charges that might be stable, with further starts where a carrier might settle on one atom. PBE0, whose gap is wider, relaxed HSE06's lowest states again. Charged cells have Kumagai and Oba's correction (Phys. Rev. B 89, 195205), by our own code, with the static permittivity. Band edges are the perfect crystal's in the same functional, a hybrid's from a coarse mesh plus r²SCAN's change to a fine one, and they aren't shifted to the measured gap. As a check of the size, r²SCAN's lowest structures were relaxed again in the large cell. There is no spin–orbit coupling, dispersion term or vibrational energy. Each run's spin is collinear and fixed. Open shells with no net spin were tried only on dangling bonds in a covalent crystal, or where some moments had turned over by themselves. Holes on separate anions were mostly tried only with parallel spins, so their net spin is undecided.", "known_error": "Against 60 measured levels of pairs, most of them in Si and none a deep one in an oxide, this method's HSE06 missed by 0.09 eV on average and by at most 0.42, so close levels or spins may be in the wrong order, and 14 of the 60 came out metastable or at or beyond a band's edge. Against 18 measured binding energies HSE06 missed by 0.21 eV on average and by at most 0.74, nearly always binding too strongly. Other functionals' values weren't checked against measurements. Levels in wide-gap oxides and nitrides are probably less sure, since they move with the share of exact exchange. The large cell moved about 95% of r²SCAN's levels and bindings by 0.09 eV or less, though it tends to move a layered host's further. Searching 61 defects again, with three times the random moves, found a lower state in HSE06 for 5 of them, by 0.2 to 0.5 eV, and at 7 of 183 stable charges.", "definitions": "The two parts are nearest neighbours of their kinds of site, and an interstitial lies beside its partner or on an atom beside it. A binding energy is the separate parts' energy less the pair's, so it's positive where they attract. At a fixed charge the parts share it in the cheapest way that their counted states allow, which may leave a hole (h⁺) or an electron (e⁻) to the crystal. At a given Fermi level each has its own stable charge, and electrons come and go at that level. A neutral defect is the lowest of its neutral state and its charged ones with their carriers given to the crystal, at the band's edge or self-trapped. Each charge has the lowest sites, shape and spin that were found for it, so a level may join states on unlike sites. Levels are thermodynamic. Stable charges, structures and unlabelled values are HSE06's. A level at or just beyond an edge is of a localised state, and may lie inside the real gap, above all where HSE06's is too narrow. Another functional's values are for the same charges, from its own valence band, and may lie outside its own gap. They're left out where no such state was obtained in it, or its lowest isn't counted. A state isn't counted if a carrier has over 30% of its weight spread on the far half of the atoms, so shallow, hydrogen-like levels are missing, and such a donor or acceptor shows as charged across the gap. Nor is one in which the host breaks down at an extreme charge, by joining its anions with more holes than the parts bring or by further atoms leaving their sites, though most that have a milder charge's shape do count, as do most pairs with v_O at +2. Such states weren't searched in full. A state's energy is its cell's less the perfect cell's, with its electrons exchanged at the valence band's top and no reservoir for its atoms. Its nearest atoms are in Å from its middle. An atom's moment is the spin in its share of the cell, which can be a neighbour's dangling bond's. A small v is a vacancy.", "notes_with_values_in_HSE06_unless_they_name_another_method": ["Some of these results are doubtful; see the notes after them."], "band_gap_eV": {"HSE06": 8.11, "PBE0": 8.86, "r2SCAN": 7.14}, "binding_energies": {"at_fixed_charge": [{"reaction": "Ca_Al(+1) + Mg_Al(+1) → Ca_Al–Mg_Al(+2)", "doubt": "Undecided, since in HSE06 it would move by +1.4 eV with the rearranged states that aren't counted.", "binding_eV": {"HSE06": 0.85, "PBE0": 0.86}}, {"reaction": "Ca_Al(+1) + Mg_Al(0) → Ca_Al–Mg_Al(+1)", "binding_eV": {"HSE06": 0.9, "PBE0": 0.91, "r2SCAN": 0.42, "r2SCAN_in_the_large_cell": 0.43}}, {"reaction": "Ca_Al(0) + Mg_Al(0) → Ca_Al–Mg_Al(0)", "binding_eV": {"HSE06": 0.91, "PBE0": 0.93, "r2SCAN": 0.46, "r2SCAN_in_the_large_cell": 0.48}}, {"reaction": "Ca_Al(0) + Mg_Al(-1) → Ca_Al–Mg_Al(-1)", "binding_eV": {"HSE06": 0.33, "PBE0": 0.33, "r2SCAN": 0.27, "r2SCAN_in_the_large_cell": 0.27}}, {"reaction": "Ca_Al(-1) + Mg_Al(-1) → Ca_Al–Mg_Al(-2)", "binding_eV": {"HSE06": -0.48, "PBE0": -0.48, "r2SCAN": -0.47, "r2SCAN_in_the_large_cell": -0.48}}], "by_fermi_level_in_HSE06": [{"fermi_level": "the valence band's top", "reaction": "Ca_Al(+2) + Mg_Al(+1) + e⁻ → Ca_Al–Mg_Al(+2)", "doubt": "Undecided, since in HSE06 it would move by +1.4 eV with the rearranged states that aren't counted.", "binding_eV": {"HSE06": 0.61}}, {"fermi_level": "mid-gap", "reaction": "Ca_Al(-1) + Mg_Al(-1) → Ca_Al–Mg_Al(-2)", "binding_eV": {"HSE06": -0.48}}, {"fermi_level": "the conduction band's bottom", "reaction": "Ca_Al(-1) + Mg_Al(-1) → Ca_Al–Mg_Al(-2)", "binding_eV": {"HSE06": -0.48}}], "between_neutral_defects_in_HSE06": {"binding_eV": {"HSE06": 0.91}, "with_their_carriers_in_the_crystal": []}, "further_apart_in_r2SCAN": {"charge": -2, "about": "Some pairings beyond nearest neighbours, on the nearest pair's kinds of site, each relaxed once at its spin, with no search. A negative energy means that it's bound more strongly.", "pairings": [{"sites_apart_Å": 3.85, "energy_above_the_nearest_pair_eV": {"r2SCAN": -0.25}}]}}, "stable_charges_in_HSE06": [2, 1, 0, -1, -2], "charge_transition_levels": [{"transition": "(+2/+1)", "above_valence_band_eV": {"HSE06": 0.24, "PBE0": 0.61, "r2SCAN": -0.38, "r2SCAN_in_the_large_cell": -0.31}, "below_conduction_band_in_HSE06_eV": 7.87}, {"transition": "(+1/0)", "above_valence_band_eV": {"HSE06": 0.62, "PBE0": 1.0, "r2SCAN": 0.04, "r2SCAN_in_the_large_cell": 0.04}, "below_conduction_band_in_HSE06_eV": 7.48}, {"transition": "(0/-1)", "above_valence_band_eV": {"HSE06": 1.28, "PBE0": 1.66, "r2SCAN": 0.4, "r2SCAN_in_the_large_cell": 0.4}, "below_conduction_band_in_HSE06_eV": 6.83}, {"transition": "(-1/-2)", "above_valence_band_eV": {"HSE06": 1.79, "PBE0": 2.17, "r2SCAN": 1.18, "r2SCAN_in_the_large_cell": 1.18}, "below_conduction_band_in_HSE06_eV": 6.32}], "parts_alone": {"Ca_Al": {"stable_charges_in_HSE06": [2, 1, 0, -1], "charge_transition_levels": [{"transition": "(+2/+1)", "above_valence_band_eV": {"HSE06": 0.24, "PBE0": 0.63, "r2SCAN": -0.27, "r2SCAN_in_the_large_cell": -0.23}, "below_conduction_band_in_HSE06_eV": 7.86}, {"transition": "(+1/0)", "above_valence_band_eV": {"HSE06": 0.64, "PBE0": 1.02, "r2SCAN": 0.08, "r2SCAN_in_the_large_cell": 0.08}, "below_conduction_band_in_HSE06_eV": 7.47}, {"transition": "(0/-1)", "above_valence_band_eV": {"HSE06": 0.99, "PBE0": 1.37, "r2SCAN": 0.43, "r2SCAN_in_the_large_cell": 0.43}, "below_conduction_band_in_HSE06_eV": 7.12}]}, "Mg_Al": {"stable_charges_in_HSE06": [1, 0, -1], "charge_transition_levels": [{"transition": "(+1/0)", "above_valence_band_eV": {"HSE06": 0.28, "PBE0": 0.66}, "below_conduction_band_in_HSE06_eV": 7.82}, {"transition": "(0/-1)", "above_valence_band_eV": {"HSE06": 0.69, "PBE0": 1.06, "r2SCAN": 0.21, "r2SCAN_in_the_large_cell": 0.2}, "below_conduction_band_in_HSE06_eV": 7.42}]}}, "states": [{"method": "HSE06", "charge": 2, "stable_for_fermi_levels_eV": [0.0, 0.24], "net_spin_μB": 2, "structure": "One Ca lies 0.37 Å from a 6-fold site of Al, with 6 O at 2.18 to 2.34 Å. One Mg lies on a 6-fold site of Al, with 6 O at 1.88 to 2.20 Å. Those two atoms are 3.40 Å apart. Of the host's other atoms, these have drawn together: O–O from 2.53 to 1.47 Å. Of the host's other atoms, these have drawn apart: Al–O from 1.86 to 2.57 Å. Its largest moments, in μB, are 0.49 on O, 0.46 on O, 0.45 on O and 0.42 on O.", "energy_eV": {"HSE06": -2657.813}, "of_which_Kumagai_Oba_correction_eV": 0.756, "nearest_atoms": ["Ca -0.04 -1.34 -1.05", "Mg 0.04 1.34 1.05", "O 0.77 2.97 1.65", "O 0.98 -0.24 1.54", "O -1.81 1.20 1.69", "O -0.99 0.67 -0.58", "O -0.94 2.13 -0.62", "O 2.05 -1.64 -0.52", "O -1.19 -3.12 -0.52", "O 1.45 1.25 -0.64", "O 0.73 -0.13 -2.82", "O -1.54 -1.43 -2.77", "O 0.73 -2.73 -2.76", "O -3.11 -4.09 -0.63", "O 3.85 -2.80 -0.66"], "next_state_found": {"method": "HSE06", "higher_by_eV": {"HSE06": 0.14}, "net_spin_μB": 2, "structure": "One Ca lies 0.47 Å from a 6-fold site of Al, with 8 O at 2.09 to 2.90 Å. One Mg lies on a 6-fold site of Al, with 6 O at 1.88 to 2.21 Å. Those two atoms are 3.31 Å apart. Of the host's other atoms, these have drawn together: O–O from 2.53 to 1.47 Å. Of the host's other atoms, these have drawn apart: Al–O from 1.86 to 2.59 Å. Its largest moments, in μB, are 0.71 on O, 0.56 on O and 0.35 on O."}}, {"method": "HSE06", "charge": 1, "stable_for_fermi_levels_eV": [0.24, 0.62], "net_spin_μB": 1, "structure": "One Ca lies 0.38 Å from a 6-fold site of Al, with 6 O at 2.09 to 2.37 Å. One Mg lies on a 6-fold site of Al, with 6 O at 1.88 to 2.21 Å. Those two atoms are 3.36 Å apart. Of the host's other atoms, these have drawn together: O–O from 2.53 to 1.47 Å. Of the host's other atoms, these have drawn apart: Al–O from 1.86 to 2.55 Å. Its largest moments, in μB, are 0.48 on O and 0.43 on O.", "energy_eV": {"HSE06": -2657.578}, "of_which_Kumagai_Oba_correction_eV": 0.239, "nearest_atoms": ["Ca -0.03 -1.31 -1.05", "Mg 0.03 1.31 1.05", "O 0.75 2.94 1.65", "O 0.96 -0.27 1.53", "O -1.83 1.18 1.69", "O -1.01 0.66 -0.59", "O -1.09 -3.03 -0.53", "O -0.96 2.13 -0.63", "O 2.05 -1.66 -0.51", "O 1.44 1.22 -0.65", "O 0.72 -0.14 -2.84", "O -1.55 -1.45 -2.77", "O 0.74 -2.75 -2.78", "O 3.85 -2.82 -0.65"], "next_state_found": {"method": "HSE06", "higher_by_eV": {"HSE06": 0.28}, "net_spin_μB": 1, "structure": "One Mg lies on a 6-fold site of Al, with 5 O at 1.89 to 2.14 Å. One Ca lies 0.32 Å from a 6-fold site of Al, with 6 O at 2.07 to 2.34 Å. Those two atoms are 3.44 Å apart. Of the host's other atoms, these have drawn together: O–O from 2.73 to 1.46 Å. Of the host's other atoms, these have drawn apart: Al–O from 1.97 to 2.73 Å. Its largest moments, in μB, are 0.47 on O and 0.44 on O."}}, {"method": "HSE06", "charge": 0, "stable_for_fermi_levels_eV": [0.62, 1.28], "net_spin_μB": 0, "structure": "One Ca lies 0.40 Å from a 6-fold site of Al, with 6 O at 2.08 to 2.41 Å. One Mg lies on a 6-fold site of Al, with 6 O at 1.88 to 2.20 Å. Those two atoms are 3.35 Å apart. Of the host's other atoms, these have drawn together: O–O from 2.53 to 1.47 Å. Of the host's other atoms, these have drawn apart: Al–O from 1.86 to 2.54 Å.", "energy_eV": {"HSE06": -2656.956}, "of_which_Kumagai_Oba_correction_eV": 0, "nearest_atoms": ["Ca -0.06 -1.31 -1.05", "Mg 0.06 1.31 1.05", "O 0.79 2.93 1.65", "O 1.00 -0.25 1.58", "O -1.79 1.16 1.69", "O -0.98 0.67 -0.58", "O 1.93 -1.62 -0.53", "O -1.06 -3.07 -0.53", "O -0.94 2.14 -0.62", "O 1.46 1.24 -0.65", "O -1.53 -1.48 -2.80", "O 0.75 -0.14 -2.85", "O 0.77 -2.76 -2.78"], "next_state_found": {"method": "HSE06", "higher_by_eV": {"HSE06": 0.33}, "net_spin_μB": 2, "structure": "One Ca lies 0.33 Å from a 6-fold site of Al, with 6 O at 2.08 to 2.31 Å. One Mg lies on a 6-fold site of Al, with 6 O at 1.91 to 2.21 Å. Those two atoms are 3.35 Å apart. Its largest moments, in μB, are 0.49 on O, 0.46 on O, 0.45 on O and 0.44 on O."}}, {"method": "HSE06", "charge": -1, "stable_for_fermi_levels_eV": [1.28, 1.79], "net_spin_μB": 1, "structure": "One Ca lies 0.32 Å from a 6-fold site of Al, with 6 O at 2.08 to 2.33 Å. One Mg lies on a 6-fold site of Al, with 6 O at 1.90 to 2.21 Å. Those two atoms are 3.36 Å apart. Its largest moments, in μB, are 0.50 on O and 0.43 on O.", "energy_eV": {"HSE06": -2655.68}, "of_which_Kumagai_Oba_correction_eV": 0.074, "nearest_atoms": ["Ca -0.03 -1.34 -1.01", "Mg 0.03 1.34 1.01", "O 0.78 2.93 1.73", "O 1.00 -0.18 1.68", "O -1.79 1.21 1.77", "O -0.96 0.49 -0.49", "O 1.95 -1.57 -0.43", "O -1.08 -3.04 -0.44", "O 1.49 1.29 -0.55", "O -0.77 2.64 -0.59", "O 0.73 -0.06 -2.75", "O -1.54 -1.45 -2.72", "O 0.79 -2.72 -2.71"], "next_state_found": {"method": "HSE06", "higher_by_eV": {"HSE06": 0.13}, "net_spin_μB": 1, "structure": "One Mg lies on a 6-fold site of Al, with 6 O at 1.93 to 2.13 Å. One Ca lies 0.31 Å from a 6-fold site of Al, with 6 O at 2.07 to 2.33 Å. Those two atoms are 3.10 Å apart. Its largest moments, in μB, are 0.51 on O and 0.42 on O."}}, {"method": "HSE06", "charge": -2, "stable_for_fermi_levels_eV": [1.79, 8.11], "net_spin_μB": 0, "structure": "One Ca lies on a 6-fold site of Al, with 6 O at 2.05 to 2.30 Å. One Mg lies on a 6-fold site of Al, with 6 O at 1.94 to 2.14 Å. Those two atoms are 3.38 Å apart.", "energy_eV": {"HSE06": -2653.89}, "of_which_Kumagai_Oba_correction_eV": 0.501, "nearest_atoms": ["Ca -1.19 0.70 -0.98", "Mg 1.19 -0.70 0.98", "O 2.95 -0.80 1.79", "O 0.18 -2.16 1.83", "O -0.16 -0.98 -0.44", "O 0.39 0.94 1.75", "O -0.34 2.50 -0.36", "O -3.17 0.59 -0.36", "O 1.90 0.66 -0.47", "O 2.04 -2.00 -0.50", "O 0.33 0.66 -2.68", "O -1.94 2.07 -2.67", "O -2.02 -0.60 -2.68"], "next_state_found": {"method": "HSE06", "higher_by_eV": {"HSE06": 0.03}, "net_spin_μB": 0, "structure": "One Mg lies on a 6-fold site of Al, with 6 O at 1.91 to 2.11 Å. One Ca lies on a 6-fold site of Al, with 6 O at 2.08 to 2.30 Å. Those two atoms are 3.61 Å apart."}}], "search": {"charges_tried": [-4, -3, -2, -1, 0, 1, 2], "r2SCAN_relaxations_in_the_small_cell": 472, "r2SCAN_relaxations_in_the_main_cell": 52, "HSE06_relaxations": 49}, "host_crystal": {"lattice": "relaxed in r²SCAN", "primitive_cell_Å": ["-4.7587 0.0000 0.0000", "2.3794 -4.1212 0.0000", "-2.3794 1.3737 4.3315"], "atoms_Å": ["Al -4.7587 0.0000 1.9243", "Al 0.0000 -2.7474 2.4072", "Al -2.3794 -1.3737 0.2415", "Al -2.3794 -1.3737 4.0901", "O -3.3008 0.0000 3.2487", "O -1.4579 -2.7474 1.0829", "O -3.1083 -2.8586 3.2487", "O -1.6504 0.1112 1.0829", "O -0.7289 -1.2626 3.2487", "O -4.0298 -1.4849 1.0829"], "static_permittivity_in_r2SCAN_xx_yy_zz": [9.3, 9.3, 11.3], "supercells": {"small": {"atoms": 80, "nearest_image_Å": 9.5}, "main": {"atoms": 190, "nearest_image_Å": 12.7, "matrix": [[-2, -3, -1], [0, 2, -1], [3, 0, -1]], "k_point": [0.23, -0.23, -0.25]}, "large": {"atoms": 380, "nearest_image_Å": 16.1}}}, "notes_on_the_results": {"notes_with_values_in_HSE06_unless_they_name_another_method": ["Ca_Al–Mg_Al(+2) has more bonds between the host's anions than at -2, so its further holes may be held by the rearranged host as much as by the defect.", "Ca_Al–Mg_Al(+1) has more bonds between the host's anions than at -2, so its further holes may be held by the rearranged host as much as by the defect.", "Ca_Al–Mg_Al(+2) has a state in which atoms of the host have joined or left their sites to take the further holes, which isn't counted. It would lie under the less positive charges for a Fermi level below 1.10 eV. The state that is given lies 1.35 eV above it.", "Ca_Al(+2) has another spin within 0.1 eV, so its spin is undecided."]}, "run_times": ["search of many r²SCAN relaxations, four at a time, in the small cell, 9 runs (80 atoms): 484 to 1,235 s each on 16 vCPUs (AMD EPYC).", "r²SCAN relaxation, in the main cell, 54 runs: 32 to 314 s each on 8 vCPUs (AMD EPYC, Intel Xeon).", "HSE06 band edges, in the primitive cell (10 atoms): 9 s on 32 vCPUs (AMD EPYC).", "r²SCAN band edges, in the primitive cell, 2 runs (10 atoms): 8 to 29 s each on 32 vCPUs (AMD EPYC).", "HSE06 relaxation, in the main cell, 50 runs: 5 to 20 s each on one H100.", "r²SCAN relaxation, in the large cell: 32 s on 32 vCPUs (AMD EPYC).", "r²SCAN relaxation, in the large cell, 5 runs: 5 to 11 s each on one H100.", "PBE0 relaxation, in the main cell, 6 runs: 5 to 8 s each on one H100.", "PBE0 band edges, in the primitive cell (10 atoms): 10 s on 32 vCPUs (AMD EPYC)."]}